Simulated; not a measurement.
{"formula": "NiPt8Cu2", "space_group": "C2/m", "property": "magnetic moments under pressure", "method": {"name": "r²SCAN, from cells of slightly less and more volume with the shape and atoms relaxed, at 0 K", "program": "dft", "known_error": "In our tests of r²SCAN on three strongly magnetic metals, the net moment's fall with pressure was within 12% of the measured one in two of them, but three times too small in YFe₂, and in 29 crystals whose d ln m/d ln V was 1 or more, another meta-GGA found no magnetic order in half, and typically differed by a factor of two in the rest."}, "notes": ["The values leave out spin–orbit coupling.", "The remaining notes are on the crystal's structure and ground state.", "r²SCAN can give a metal moments that are too large, or that the real one lacks, and can choose the wrong order."], "caution": "Some of these results are doubtful; see the notes after them.", "values": {"log_moment_slope_with_log_volume": 2.22, "hydrostatic_bulk_modulus_GPa": 236}, "structure": {"cell": {"a": 13.882, "b": 3.872, "c": 6.099, "beta": 105.66}, "sites": [["Ni", "2a", 0, 0, 0], ["Pt", "4i", 0.0942, 0, 0.4451], ["Pt", "4i", 0.182, 0, 0.9122], ["Pt", "4i", 0.3638, 0, 0.8155], ["Pt", "4i", 0.4521, 0, 0.2736], ["Cu", "4i", 0.2728, 0, 0.3668]], "relaxed_in": "r²SCAN", "starting_structure": "a calculated one from the Alexandria database"}, "ground_state": {"method": "r²SCAN", "program": "dft", "energy_above_hull_meV_per_atom": 38, "magnetic_order": "ferromagnetic", "kind_of_order_is_decided_in_this_method": false}, "notes_on_the_results": {"notes": ["With 2% less and more volume (steps of 0.02 in ln V), and the shape and atoms relaxed, in the same magnetic order, the pressure changes by +4.97 and −4.47 GPa, which is a bulk modulus of 236 GPa. Each 1% of volume changes a by 0.38%, b by 0.28% and c by 0.34%, and the angles too.", "The integral of the spin density's size, which is 0.19 μB per atom, changes by −4.54% when squeezed and by +4.36% when stretched, so d ln m/d ln V is 2.22. The net moment changes by −0.089 and +0.085 μB per formula unit.", "Its elastic constants didn't settle whether the structure is mechanically stable, and these results are for it with its symmetry kept.", "The remaining notes are on the crystal's structure and ground state.", "The magnetic order is undecided, since the lowest states are too close to rank with confidence."]}, "run_times": {"this_property": ["r²SCAN relaxation in a fixed cell, 9 runs (11 atoms, 600 k-points, spin-polarised): from 68 s (1 step) to 3.5 min (3 steps) on 16 vCPUs (Intel Xeon), summing to 18 min."]}}